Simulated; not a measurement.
{"formula": "SrPdAuSi2", "space_group": "I-4m2", "property": "relaxed structure and formation energy", "method": {"name": "r²SCAN", "program": "our DFT code", "known_error": "On alloys and other crystals with few anions or none in our tests, it missed measured formation enthalpies by 0.05 eV per atom and volumes by 1.5% on average. Its competing phases and elements may have used one too. Put on one zero, their energies agreed within 0.13 meV per atom in nine of ten, but about one magnetic run in fifty ended in another state."}, "notes": ["A learned potential took the relaxation's first steps, and DFT finished it. No distortion of lower symmetry was looked for, except any that an order of spins or orbitals brings, so the crystal may be unstable against one.", "The values with spin–orbit coupling rest on a further run, with no atom moved. All the others leave it out. In our tests on six compounds, our DFT code and VASP differed by 0.01 eV per atom on average in the coupling's effect on the formation energy.", "The hull is built from a list of measured and predicted phases of these elements, in the same method. Most of those were relaxed by a learned potential and then loosely by DFT, which in a few left the potential's cell as it was.", "In our tests the cohesive energies of 22 transition metals missed by 0.4 eV per atom on average, and a compound carries its elements' errors in proportion.", "The states at the Fermi level are averaged over about 0.1 eV.", "The formation energy is relative to fcc Sr (ferromagnetic in r²SCAN, unlike the real metal; the moments lower that metal by about 8 meV per Sr atom), fcc Pd (ferromagnetic in r²SCAN, unlike the real metal; the moments lower that metal by about 10 meV per Pd atom), fcc Au and diamond Si.", "Our list of phases has no other structure of this formula, so none was compared."], "structure": {"cell": {"a": 4.371, "c": 9.999}, "sites": [["Sr", "2a", 0, 0, 0], ["Pd", "2c", 0, 0.5, 0.25], ["Au", "2d", 0, 0.5, 0.75], ["Si", "4e", 0, 0, 0.3787]], "relaxed_in": "r²SCAN", "before_relaxation": {"source": "a calculated one, made by putting other elements into a structure from the Materials Project or the Crystallography Open Database and relaxing it with the learned potential PET-OMat", "space_group": "I-4m2", "cell": {"a": 4.383, "c": 10.1}, "sites": [["Sr", "2a", 0, 0, 0], ["Pd", "2c", 0, 0.5, 0.25], ["Au", "2d", 0, 0.5, 0.75], ["Si", "4e", 0, 0, 0.3798]]}}, "values": {"formation_energy_eV_per_atom": -0.641, "energy_above_hull_meV_per_atom": 19, "cohesive_energy_eV_per_atom": 4.37, "band_gap_eV": 0.0, "states_at_fermi_level_per_eV_per_atom": 0.41, "unenhanced_sommerfeld_coefficient_mJ_per_K2_per_mol_of_atoms": 0.97, "density_g_per_cm3": 7.77, "volume_Å3_per_atom": 19.1, "magnetic_order": "none", "formation_energy_with_spin_orbit_eV_per_atom": -0.653, "band_gap_with_spin_orbit_eV": 0.0, "states_at_fermi_level_with_spin_orbit_per_eV_per_atom": 0.41, "dimensions_of_bonding": 3, "is_polar": false, "nearest_neighbours_Å": {"Si–Si": 2.43, "Au–Si": 2.54, "Pd–Si": 2.54, "Sr–Si": 3.32}, "neighbours": {"Sr": "8 Si at 3.32 Å, 4 Pd at 3.32 Å and 4 Au at 3.32 Å [2 more Si at 3.79 Å]", "Pd": "4 Si at 2.54 Å, 4 Au at 3.09 Å and 4 Sr at 3.32 Å", "Au": "4 Si at 2.54 Å, 4 Pd at 3.09 Å and 4 Sr at 3.32 Å", "Si": "1 Si at 2.43 Å, 2 Pd at 2.54 Å, 2 Au at 2.54 Å and 4 Sr at 3.32 Å [1 more Sr at 3.79 Å]"}, "lowest_mixture_of_other_formulas": [{"formula": "Sr2AuSi3", "space_group": "Fmmm", "share_of_atoms": 0.429, "formation_energy_eV_per_atom": -0.692, "structure_is_from": "OQMD"}, {"formula": "SrAu3Si", "space_group": "P4/nmm", "share_of_atoms": 0.214, "formation_energy_eV_per_atom": -0.606, "structure_is_by_analogy": true}, {"formula": "SrPd6Si6", "space_group": "Ibam", "share_of_atoms": 0.186, "formation_energy_eV_per_atom": -0.627, "structure_is_from": "the Materials Project"}, {"formula": "Pd2Si", "space_group": "P-62m", "share_of_atoms": 0.171, "formation_energy_eV_per_atom": -0.683, "structure_is_from": "the Materials Project"}], "energy_above_that_mixture_meV_per_atom": 19}, "notes_on_the_results": {"notes": ["No lower state came from starting with parallel or opposed spins."]}, "run_times": {"relaxation_and_ground_state": ["The learned potential PET-MAD, first guess at the structure, which DFT may not use (5 atoms): 10 s on 4 vCPUs (Intel Xeon).", "Our DFT code, r²SCAN single point, 11 runs: from 8 s (5 atoms, 128 k-points, spin-polarised) to 40 s (10 atoms, 216 k-points, spin-polarised, light settings) on 4 vCPUs (AMD EPYC), summing to 2.6 min.", "Our DFT code, r²SCAN single point (10 atoms, 256 k-points, spin-polarised, light settings): 17 s on 16 vCPUs (AMD EPYC).", "Our DFT code, r²SCAN relaxation (5 atoms, 400 k-points, 5 steps): 19 s on 4 vCPUs (AMD EPYC).", "Our DFT code, r²SCAN single point with band energies (5 atoms, 512 k-points, bands at 199 k-points): 25 s on 4 vCPUs (AMD EPYC).", "Our DFT code, r²SCAN single point with density of states (5 atoms, 243 k-points, 1,944-point k-mesh for the density of states): 18 s on 4 vCPUs (AMD EPYC).", "Our DFT code, r²SCAN+SOC single point with density of states (5 atoms, 243 k-points, 1,944-point k-mesh for the density of states): 14 s on 16 vCPUs (AMD EPYC).", "Together these used 24 vCPU-minutes."]}}